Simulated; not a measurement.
{"formula": "Ca6Au5P", "space_group": "Cmmm", "property": "optical response and colour of a metal", "method": {"name": "r²SCAN", "program": "dft", "known_error": "In our tests on 21 metals, its reflectance near 633 nm missed the measured one by 4 percentage points in the median, but by 19 to 28 in copper, TiN and AuAl₂, and in an earlier test by 38 in VN."}, "notes": ["The spectrum is that of independent particles, without local fields or spin–orbit coupling. The free electrons' damping isn't calculated, but taken as 0.1 eV. The transitions between bands are smeared by 0.1 eV, and their lifetimes, which would smooth peaks and dips, are left out.", "A reflectance is a flat surface's at normal incidence, and the colour is that of its mirror reflection in daylight. They and ε are means over polarisations. The film is free-standing and has that mean ε, and the sunlight is AM1.5G. The sphere is far smaller than the wavelength, and a value for a range is a mean over photon energy.", "r²SCAN puts the filled d bands of Au too high, so any transitions from them begin too low, in a true metal by some tenths of an eV.", "The lowest plasmon is taken as the first energy at which ε₁ rises through zero with an ε₂ under 2, or under 5 if that zero is sharp. The strongest peak of energy loss can lie far higher. Over 8 eV ε₁ often grazes zero, so the plasmon can be many eV wide, and another zero could have counted. Its energy hasn't been tested against measurement."], "values": {"unscreened_plasma_energy_of_free_electrons_eV": 3.8, "least_unscreened_plasma_energy_over_polarisations_eV": 2.86, "polarisation_of_plasmon_and_onset": "along c", "lowest_plasmon_eV": 10.86, "interband_onset_eV": null, "reflectance_percent": {"450 nm": 51, "550 nm": 53, "633 nm": 62, "650 nm": 63}, "permittivity_at_633_nm": {"ε1": -7.3, "ε2": 11}, "interband_ε2": {"0.5 eV": 71, "0.75 eV": 33, "1 eV": 21, "1.25 eV": 13, "1.5 eV": 16, "2 eV": 9.8, "3 eV": 5.6, "5 eV": 5.7}, "plasmonic_quality_−ε1/ε2_at_633_nm": 0.68, "colour_CIELAB": {"L*": 78, "a*": 3, "b*": 4, "C*": 5}, "sunlight_absorbed_by_an_opaque_piece_percent": 40, "daylight_through_a_10_nm_film_percent": 39, "width_of_hyperbolic_range_eV": 0.0, "absorption_of_a_small_sphere_in_water_um2_per_um3": {"400 to 700 nm": 33, "700 to 1350 nm": 7.5}, "mean_interband_ε2_from_800_to_2500_nm": 26}, "structure": {"cell": {"a": 5.027, "b": 15.395, "c": 7.186}, "sites": [["Ca", "4k", 0, 0, 0.2581], ["Ca", "8n", 0, 0.3384, 0.2498], ["Au", "2b", 0.5, 0, 0], ["Au", "4i", 0, 0.1683, 0], ["Au", "4j", 0, 0.1795, 0.5], ["P", "2c", 0.5, 0, 0.5]], "relaxed_in": "r²SCAN", "starting_structure": "a calculated one from the Alexandria database"}, "ground_state": {"method": "r²SCAN", "program": "dft", "energy_above_hull_meV_per_atom": 53, "magnetic_order": "none"}, "notes_on_the_results": {"notes": ["The free electrons' plasma energy is 3.80 eV (3.8 along a, 2.9 along b and 4.5 along c). The plasmon is given for light polarised along c, where the crystal conducts best. That polarisation's ε₁ first rises through zero at 1.34 eV, but with an ε₂ of 9.7 that is too damped to count as a plasmon. The lowest zero that is sharp, or has little loss, is the plasmon at 10.86 eV.", "Up to 8 eV, the mean ε₂ of the transitions between bands has local peaks of 18 at 1.6 eV, 5.7 at 5.0 eV and 4.6 at 7.3 eV. For light polarised along c, the ε₂ of the transitions between bands is already over 1 at 0.3 eV, the lowest energy that is looked at, so no onset is given. A clear window, in which it stays under 1 just above the plasmon, is looked for only where the plasmon lies under 5 eV.", "At 633 nm, by axis, ε is −9.5 + 9.4i along a, −9.0 + 9.3i along b and −3.3 + 14i along c. Depending on the polarisation, it reflects 68% along a, 66% along b and 53% along c, a contrast of 15 points.", "Between 0.5 and 5 eV, a small sphere of it in water absorbs with its most prominent peak at 3.11 eV, where its cross-section for each volume is 58 μm² per μm³ and ε is −1.7 + 4.2i for the polarisation that absorbs most. The sphere's plasmon needs ε₁ near −3.5 and a small ε₂.", "From 5.08 eV to 6.08 eV, ε₁ is negative for one polarisation and positive for another, and that is the widest of several such stretches. But to count as hyperbolic it has to be larger in size than ε₂ in both, and no such range is 0.05 eV wide. Within that stretch it comes nearest at 5.52 eV, where ε is −0.85 + 4.1i along a, −0.29 + 4.7i along b and 0.65 + 4.2i along c."]}, "run_times": {"this_property": ["r²SCAN single point with independent-particle optics (12 atoms, 216 k-points, 108-point k-mesh for the optics, 190 bands, k·p interpolation between the k-points): 2.1 min on 4 vCPUs (AMD EPYC)."]}}